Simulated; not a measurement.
{"formula": "FrGdS2", "space_group": "R-3m", "property": "relaxed structure and formation energy", "method": {"name": "r²SCAN+rVV10", "program": "dft", "known_error": "On compounds with a large volume per atom in our tests, it missed measured formation enthalpies by 0.06 eV per atom and volumes by 1.7% on average."}, "notes": ["DFT took every step of the relaxation. No distortion of lower symmetry was looked for, except any that an order of spins or orbitals brings, so the crystal may be unstable against one.", "The values with spin–orbit coupling rest on a further run, with no atom moved and the spins started along c. All the others leave it out.", "The hull is built from a list of measured and predicted phases of these elements, in the same method. Most of those were relaxed by a learned potential and then loosely by DFT, which in a few left the potential's cell as it was.", "Nearly all the compounds of Fr from which the hull is built are copies of like elements' compounds, so a missing competing phase is likelier than usual.", "Francium has no stable isotope, so this crystal is radioactive.", "Its gap is called direct or indirect in the zone of the magnetic cell, which is twice as large as the crystal's primitive cell and folds its bands.", "The gap in r²SCAN+rVV10 is typically 20 to 30% too narrow, by our tests.", "r²SCAN+rVV10 can choose the wrong magnetic order, or give one to a crystal that really has none."], "caution": "Some of these results are doubtful; see the notes after them.", "values": {"formation_energy_eV_per_atom": -2.088, "energy_above_hull_meV_per_atom": 0, "band_gap_eV": 2.45, "gap_is_direct": false, "least_direct_gap_eV": 2.52, "density_g_per_cm3": 6.14, "volume_Å3_per_atom": 30.05, "magnetic_order": "antiferromagnetic", "kind_of_order_is_decided_in_this_method": true, "net_moment_μB_per_formula_unit": 0.0, "formation_energy_with_spin_orbit_eV_per_atom": -2.091, "band_gap_with_spin_orbit_eV": 2.37, "dimensions_of_bonding": 3, "is_polar": false, "nearest_neighbours_Å": {"Gd–S": 2.8, "Fr–S": 3.54}, "neighbours": {"Fr": "6 S at 3.54 Å", "Gd": "6 S at 2.80 Å [GdS₆ octahedron, angles 85 to 95°]", "S": "3 Gd at 2.80 Å and 3 Fr at 3.54 Å"}, "lowest_mixture_of_other_formulas": [{"formula": "Gd2S3", "space_group": "Pnma", "share_of_atoms": 0.625, "formation_energy_eV_per_atom": -2.392, "structure_is_from": "the Materials Project"}, {"formula": "Fr2S", "space_group": "Pnma", "share_of_atoms": 0.375, "formation_energy_eV_per_atom": -1.187, "structure_is_by_analogy": true}], "energy_above_that_mixture_meV_per_atom": -148}, "structure": {"cell": {"a": 4.12, "c": 24.533}, "sites": [["Fr", "3a", 0, 0, 0], ["Gd", "3b", 0, 0, 0.5], ["S", "6c", 0, 0, 0.2267]], "relaxed_in": "r²SCAN+rVV10", "before_relaxation": {"source": "a guess, made by putting other elements into another crystal's structure, with its cell estimated from like compounds, by learned potentials and a fit to DFT's volumes", "space_group": "R-3m", "cell": {"a": 4.182, "c": 24.486}, "sites": [["Fr", "3a", 0, 0, 0], ["Gd", "3b", 0, 0, 0.5], ["S", "6c", 0, 0, 0.2276]]}}, "notes_on_the_results": {"notes": ["Through its 6 S, Gd shares edges with 6 Gd. That count leaves out Fr.", "The formation energy is relative to bcc Fr (a calculated form, as the solid has never been made), ferromagnetic hcp Gd and orthorhombic S₈.", "Another structure of this formula, one built by analogy with a form of CsGdS₂, in space group P6_3/mmc, lies 2 meV per atom below the crystal, which counts as a tie, and has nearly the same volume.", "The relaxed crystal is itself among the listed phases, one built by analogy with a form of CsGdS₂."]}, "run_times": {"relaxation_and_ground_state": ["r²SCAN+rVV10 single point, 9 runs (spin-polarised): from 16 s (4 atoms, 50 k-points, light settings) to 61 s (16 atoms, 16 k-points, light settings) on 4 vCPUs (Intel Xeon), summing to 4.9 min.", "r²SCAN+rVV10 single point (8 atoms, 196 k-points, spin-polarised): 22 s on 16 vCPUs (Intel Xeon).", "r²SCAN+rVV10 relaxation (4 atoms, 100 k-points, spin-polarised, 5 steps): 1.7 min on 4 vCPUs (Intel Xeon).", "r²SCAN+rVV10 single point with band energies, 2 runs (8 atoms, 196 k-points, spin-polarised): 26 s (bands at 25 k-points) and 42 s (bands at 88 k-points) on 16 vCPUs (Intel Xeon).", "r²SCAN+rVV10 single point with band energies (8 atoms, 30 k-points, bands at 11 k-points, spin-polarised): 46 s on 4 vCPUs (Intel Xeon).", "r²SCAN+rVV10+SOC single point with band energies (8 atoms, 30 k-points, bands at 11 k-points): 81 s on 16 vCPUs (Intel Xeon).", "Together these used 75 vCPU-minutes."]}}